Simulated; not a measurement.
{"formula": "TiFe", "space_group": "Pm-3m", "property": "the formation energy and the cohesive energy", "method": {"name": "the RPA on formation and cohesion, starting from the crystal as relaxed in r²SCAN", "program": "VASP 6.6.1", "as_run": ["VASP calculated the energy by the RPA, with exact exchange, on r²SCAN's orbitals, for the structure that r²SCAN relaxed, and moved no atom."], "by_quantity": ["formation energy: RPA; from hcp Ti", "cohesive energy: RPA"], "in_general": "Exact exchange plus correlation in the random-phase approximation (RPA), on r²SCAN's orbitals, for the relaxed crystal, its elements and most free atoms, without vibrations. It takes metals and magnets. In our tests it missed 41 measured formation enthalpies by 0.05 eV per atom on average, and r²SCAN by 0.07. Twelve light insulators' cohesive energies were 0.1 to 0.4 eV per atom below the measurements in Goldzak et al. (2022). VASP gives the exchange and correlation energies. In a second check, our DFT code repeats them for the crystal and most elements, but no free atom. Our own scripts combine and extrapolate runs with several cutoffs, k-meshes, boxes and frozen cores.", "caveats": ["The error is judged from the changes with the k-mesh and from tests against a second program. The cohesive energy's error also has an allowance for the free atoms, which is largest, and partly a guess, for an open d shell. Both errors leave out the RPA's own error.", "The RPA's orbitals, r²SCAN's and not PBEsol's, were chosen here partly because they matched measured energies and volumes slightly better, in tests that may have included this crystal."]}, "notes": ["VASP calculated the energy by the RPA, with exact exchange, on r²SCAN's orbitals, for the structure that r²SCAN relaxed, and moved no atom.", "The error is judged from the changes with the k-mesh and from tests against a second program. The cohesive energy's error also has an allowance for the free atoms, which is largest, and partly a guess, for an open d shell. Both errors leave out the RPA's own error. Between two forms of one formula the elements cancel, which usually leaves an error of 0.01 to 0.025 eV per atom. The calculations went as far as 216 k-points for TiFe."], "structure": {"cell": {"a": 2.938}, "sites": [["Ti", "1a", 0, 0, 0], ["Fe", "1b", 0.5, 0.5, 0.5]], "relaxed_in": "r²SCAN", "starting_structure": "a measured one from the Crystallography Open Database"}, "values": {"formation_energy_by_the_RPA_in_eV_per_atom": "-0.36 (from hcp Ti)", "cohesive_energy_by_the_RPA_in_eV_per_atom": 4.76}, "notes_on_the_results": {"notes": ["Formation energy by the RPA: −0.36 ± 0.04 eV per atom, from hcp Ti (space group P6_3/mmc) and ferromagnetic bcc Fe (space group Im-3m), whose energies were found beforehand. r²SCAN makes the moments of metallic Fe too large, so the magnetic part of its energy is the RPA's on PBEsol's orbitals, which in VASP raises the metal's energy by 0.03 eV for each Fe atom. Solid Ti and Fe are as r²SCAN+rVV10 relaxed them.", "r²SCAN itself gives a formation energy of −0.228 eV per atom, from ω-Ti (space group P6/mmm, lower in r²SCAN than its usual form). From the RPA's forms of the elements it would give about −0.24.", "Cohesive energy by the RPA: 4.76 ± 0.43 eV per atom, from free atoms, without zero-point motion. For comparison, it gives 4.6 ± 0.6 for hcp Ti and 4.2 ± 0.6 for ferromagnetic bcc Fe, in eV per atom.", "r²SCAN itself gives a cohesive energy of 4.90 eV per atom."], "on_the_method": {"uncertainty_of_the_calculation": {"formation energy": "0.04 eV per atom", "cohesive energy": "0.43 eV per atom"}}}, "run_times": {"this_calculation": ["Choice of k-meshes: 1 s on 4 vCPUs (AMD EPYC).", "VASP, r²SCAN ground state (2 atoms, 24×24×24 k-mesh): 51 s on 16 vCPUs (AMD EPYC).", "VASP, RPA@r²SCAN total energy with its ground state (2 atoms, 4×4×4 k-mesh, 460 eV cutoff, all bands, 307 eV response cutoff): 2.4 min on 16 vCPUs (Intel Xeon).", "VASP, RPA@r²SCAN total energy at reduced cutoffs with its ground state, 3 runs (2 atoms, 380 eV cutoff, bands to 220 eV, 150 eV response cutoff): from 38 s (4×4×4 k-mesh) to 2.0 min (6×6×6 k-mesh) on 16 vCPUs, summing to 3.6 min.", "Together these used 1.8 vCPU-hours."]}}